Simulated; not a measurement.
{"material": "amorphous SiO₂/largely crystalline HfO₂ with an oxide layer of 75% Pm and 25% Lu", "family": "dipole layers between amorphous silica and largely crystalline hafnia", "design": {"dopant": "Pm", "codopant": "Lu", "share": 25}, "added_cations_1e14_per_cm2": {"Lu": 1.81, "Pm": 5.44}, "method": "Learned potentials made this structure. NEP89 quenched the two films, and PET-MAD relaxed them, and then, with every mass set to 25 u, melted the middle of the stack at 5000 K, held it at 3200 K for 4.5 ps, cooled it to 1400 K in 9 ps and then to 100 K, and relaxed it. r²SCAN in our DFT code at 500 eV (PAW, Γ point, dipole correction) then relaxed it for up to 12 steps, towards 0.12 eV/Å. Atoms tagged 0 stayed where the potentials put them, and those tagged 2 moved as one body. The undoped stacks' and crystalline oxides' values were calculated beforehand in our DFT code, with the same PAW files. A threshold shift is the vacuum step of a blank, which is the same stack with a layer of HfO₂, less this stack's. The learned potential is poor for open 4f shells, so it melted La in place of Pm, and only the DFT relaxation tells the two apart. There Pm is trivalent, with its 4f electrons held in the core, so their levels are left out of the gap.", "check_against_measurements": "This method missed its check: for six elements, differences between mean shifts were 0.32 V off, where 0.25 was allowed and predicting no change gives 0.44. That supports a large change's direction, and not its size. The other quantities are unchecked. No measured shift was compared for Lu. No measured shift was compared for Pm.", "limits": "There is no silicon channel, gate metal or fixed charge, and the layer was put at the interface by hand. The potentials have no explicit long-range electrostatics. PET-MAD's energies favour large dipoles more than r²SCAN's do, so it probably exaggerates differences between layers. The slab's free faces can set its gap. The melt's height is fixed by an assumed volume for each oxide, which the added thickness mostly repeats.", "note": "This is one small glass. Its step scatters from glass to glass by 0.6 to 1.2 V, depending on the layer, so only the mean of many is a prediction. A state's shares are as our DFT code divides it among the atoms, and another division would give other shares.", "caution": "Some of these results are doubtful; see the notes after them.", "zero_of_the_shifts": "The blank only adds HfO₂ to HfO₂, which should shift nothing, yet its vacuum step lies 0.26 ± 0.05 V from that of the stack with no layer, for an unknown cause. So the zero of these shifts is unsure by about that much, and those from the blank were mostly more negative than the measured ones.", "threshold_shift_of_all_cells_V": {"mean": -0.465, "standard_error": 0.071, "cells": 128, "mean_from_the_stack_with_no_layer": -0.201}, "r2SCAN": {"vacuum_step_hafnia_less_silica_eV": -1.537, "slab_gap_eV": 4.165, "highest_filled_state_shares": {"O": 0.95, "Si": 0.02, "Hf": 0.01, "Pm": 0.02, "Lu": 0.0}, "lowest_empty_state_shares": {"O": 0.42, "Si": 0.0, "Hf": 0.58, "Pm": 0.0, "Lu": 0.0}, "threshold_shift_V": 0.261, "largest_force_left_eV_per_angstrom": 0.401, "dopants": {"Lu": {"effective_coordination_number": 4.68, "oxygen_bond_angstrom": 2.173, "share_of_its_oxygens_on_Si": 0.7, "share_of_its_oxygens_on_Hf": 0.1}, "Pm": {"effective_coordination_number": 5.3, "oxygen_bond_angstrom": 2.396, "share_of_its_oxygens_on_Si": 0.64, "share_of_its_oxygens_on_Hf": 0.4}}, "Si_O_Si_bridges": 39, "oxygens_on_one_Si": 18, "O_O_bonds": 0}, "structure_from_the_learned_potentials": {"cell_angstrom": [10.5, 10.5, 29.0], "elements": "O O O O O O Si O Si Si Si O O O O O Si Si Si O O O O O O Si Si Si O O O Si O O O O Si O O O O Si O O O O Si Si O O Si Si O O Si O O O O O Si Si Si Si O O O Si O O O Si O O Hf O O Hf Hf Hf O O O Hf O O O O Hf O O O Hf O O Hf O O O O Hf O Hf O O Hf O O O O O O Hf Hf Hf O Hf Hf O O O Hf Hf O Hf O O O Hf O Hf O O O O O O O O Hf Hf O O Hf Pm Pm Lu Lu O Pm Pm Pm O O Pm O O O O O O O O O", "tags": "01000110010010111010110110011101111010000110111101110000110000011010101022221112112112212212212122211122122221112211111112221112121121212122221111111111111111111111", "positions_angstrom": [[2.609, 7.785, 8.078], [6.185, 6.143, 11.583], [5.663, 5.964, 8.294], [4.306, 8.141, 6.129], [8.296, 1.01, 5.966], [6.846, 10.356, 12.995], [3.965, 0.837, 15.073], [8.242, 5.737, 7.29], [5.286, 4.387, 8.228], [7.847, 4.166, 14.555], [10.488, 8.053, 6.243], [6.395, 3.799, 7.219], [10.263, 3.339, 12.234], [2.153, 3.563, 5.509], [5.186, 3.772, 9.718], [1.092, 9.78, 9.369], [10.257, 4.755, 11.465], [8.825, 5.439, 5.803], [1.266, 8.223, 8.926], [3.838, 4.085, 7.566], [2.54, 3.567, 9.647], [8.93, 5.758, 11.644], [0.274, 1.742, 5.799], [3.766, 2.795, 11.769], [4.643, 6.581, 13.652], [6.728, 1.001, 6.296], [0.624, 3.317, 6.044], [4.859, 7.006, 12.115], [7.78, 6.853, 9.559], [9.49, 0.432, 10.754], [6.477, 1.127, 7.924], [5.528, 0.381, 9.044], [6.567, 4.155, 15.671], [6.37, 10.315, 10.341], [8.187, 5.737, 14.566], [6.797, 8.0, 7.313], [0.993, 3.401, 9.147], [1.538, 8.068, 5.725], [9.853, 0.628, 7.994], [2.889, 5.972, 6.054], [6.051, 10.086, 5.872], [1.931, 6.862, 11.699], [0.812, 1.879, 9.664], [4.785, 4.361, 5.149], [0.303, 1.155, 13.783], [10.496, 4.444, 9.89], [0.04, 0.13, 15.034], [10.469, 0.484, 9.492], [9.567, 6.902, 5.505], [4.69, 9.887, 15.259], [6.539, 9.426, 11.723], [7.682, 6.698, 11.151], [9.976, 4.324, 5.474], [4.895, 9.647, 8.194], [7.15, 6.618, 8.107], [6.222, 2.207, 5.312], [4.316, 1.359, 9.558], [1.261, 7.41, 10.32], [7.487, 4.775, 5.04], [0.604, 3.731, 7.598], [3.409, 4.463, 6.032], [5.507, 8.925, 6.875], [6.265, 3.812, 5.598], [3.913, 2.834, 10.158], [3.514, 6.499, 11.336], [0.049, 7.833, 7.895], [0.796, 9.211, 15.233], [2.859, 7.511, 6.494], [7.134, 3.534, 13.225], [9.984, 9.557, 5.894], [9.104, 3.246, 14.976], [9.77, 0.587, 6.387], [8.856, 3.623, 21.946], [1.863, 8.874, 21.953], [7.106, 10.287, 22.431], [3.606, 1.228, 23.96], [0.152, 4.549, 20.214], [3.572, 0.777, 18.723], [2.019, 3.538, 19.86], [5.358, 2.374, 23.534], [10.42, 7.476, 19.65], [5.136, 4.393, 17.952], [3.612, 8.919, 23.911], [0.134, 0.594, 18.367], [7.616, 8.126, 15.89], [1.86, 6.152, 22.143], [7.109, 6.478, 23.955], [8.898, 5.01, 18.261], [7.108, 5.037, 22.43], [1.859, 3.624, 21.948], [0.019, 6.106, 16.321], [5.361, 3.621, 21.947], [3.608, 10.286, 22.434], [3.666, 7.502, 19.928], [8.858, 8.872, 21.949], [3.617, 6.068, 18.18], [0.11, 6.478, 23.957], [5.357, 0.9, 22.145], [7.109, 1.229, 23.956], [8.824, 9.962, 18.257], [0.266, 5.963, 18.291], [1.966, 9.945, 18.245], [8.857, 2.375, 23.531], [3.61, 3.669, 23.905], [1.798, 4.595, 18.097], [1.86, 7.623, 23.535], [1.859, 0.901, 22.145], [0.108, 1.229, 23.958], [3.61, 6.476, 23.956], [3.647, 2.289, 20.119], [5.382, 1.95, 18.487], [1.91, 7.227, 18.189], [0.108, 10.288, 22.434], [3.609, 5.037, 22.429], [8.842, 8.719, 19.873], [7.163, 10.018, 20.335], [5.375, 3.512, 19.854], [5.534, 2.673, 16.615], [7.006, 4.815, 20.298], [5.198, 7.288, 17.97], [3.675, 1.461, 16.618], [5.359, 7.624, 23.531], [1.858, 2.374, 23.533], [0.108, 8.92, 23.909], [5.449, 8.486, 19.677], [3.518, 10.021, 20.311], [3.621, 4.83, 20.172], [8.858, 0.898, 22.143], [1.934, 8.59, 19.763], [5.357, 8.872, 21.946], [7.2, 0.812, 18.725], [7.31, 7.58, 19.385], [5.359, 6.149, 22.141], [1.604, 1.939, 18.739], [7.106, 8.92, 23.906], [6.962, 1.238, 16.656], [7.108, 3.671, 23.907], [2.326, 3.597, 14.244], [0.106, 3.671, 23.904], [0.108, 5.039, 22.43], [8.859, 7.624, 23.534], [8.859, 6.151, 22.143], [0.15, 10.054, 20.243], [8.696, 3.72, 19.811], [8.718, 1.543, 12.706], [9.544, 7.574, 14.674], [1.849, 2.222, 12.79], [6.901, 9.998, 15.267], [2.834, 0.75, 13.982], [7.062, 6.248, 17.155], [0.734, 3.581, 15.816], [4.786, 4.139, 13.478], [5.054, 2.054, 14.701], [0.224, 1.061, 16.375], [3.008, 7.976, 15.057], [8.982, 10.232, 14.669], [5.387, 10.04, 18.44], [7.13, 2.347, 20.047], [7.727, 8.234, 11.743], [3.445, 6.116, 16.212], [5.142, 8.581, 11.878], [9.234, 2.031, 18.77], [1.836, 7.727, 13.039], [1.072, 5.512, 12.035]]}, "structure_after_r2SCAN": {"cell_angstrom": [10.5, 10.5, 29.0], "elements": "O O O O O O Si O Si Si Si O O O O O Si Si Si O O O O O O Si Si Si O O O Si O O O O Si O O O O Si O O O O Si Si O O Si Si O O Si O O O O O Si Si Si Si O O O Si O O O Si O O Hf O O Hf Hf Hf O O O Hf O O O O Hf O O O Hf O O Hf O O O O Hf O Hf O O Hf O O O O O O Hf Hf Hf O Hf Hf O O O Hf Hf O Hf O O O Hf O Hf O O O O O O O O Hf Hf O O Hf Pm Pm Lu Lu O Pm Pm Pm O O Pm O O O O O O O O O", "tags": "01000110010010111010110110011101111010000110111101110000110000011010101022221112112112212212212122211122122221112211111112221112121121212122221111111111111111111111", "positions_angstrom": [[2.609, 7.785, 8.078], [6.267, 6.046, 11.456], [5.663, 5.964, 8.294], [4.306, 8.141, 6.129], [8.296, 1.01, 5.966], [6.645, 10.266, 12.846], [3.773, 0.481, 14.566], [8.242, 5.737, 7.29], [5.286, 4.387, 8.228], [7.492, 3.854, 14.083], [10.488, 8.053, 6.243], [6.395, 3.799, 7.219], [10.137, 3.322, 12.293], [2.153, 3.563, 5.509], [5.195, 3.758, 9.704], [1.059, 9.736, 9.399], [10.259, 4.701, 11.487], [8.825, 5.439, 5.803], [1.265, 8.194, 8.917], [3.838, 4.085, 7.566], [2.545, 3.55, 9.578], [9.036, 5.848, 11.677], [0.274, 1.742, 5.799], [3.652, 2.812, 11.731], [4.665, 6.549, 13.492], [6.728, 1.001, 6.296], [0.624, 3.317, 6.044], [4.903, 6.84, 11.931], [7.859, 6.855, 9.52], [9.441, 0.436, 10.706], [6.477, 1.127, 7.924], [5.521, 0.385, 9.026], [6.166, 3.868, 15.149], [6.427, 10.278, 10.248], [7.964, 5.381, 14.306], [6.797, 8.0, 7.313], [0.998, 3.375, 9.142], [1.538, 8.068, 5.725], [9.853, 0.628, 7.994], [2.889, 5.972, 6.054], [6.051, 10.086, 5.872], [2.028, 6.702, 11.554], [0.837, 1.84, 9.709], [4.785, 4.361, 5.149], [0.097, 0.977, 13.492], [10.479, 4.377, 9.913], [-0.128, -0.213, 14.61], [10.45, 0.456, 9.486], [9.567, 6.902, 5.505], [4.496, 9.524, 14.786], [6.468, 9.32, 11.575], [7.729, 6.667, 11.101], [9.976, 4.324, 5.474], [4.895, 9.647, 8.194], [7.15, 6.618, 8.107], [6.222, 2.207, 5.312], [4.324, 1.351, 9.572], [1.28, 7.285, 10.244], [7.487, 4.775, 5.04], [0.604, 3.731, 7.598], [3.409, 4.463, 6.032], [5.507, 8.925, 6.875], [6.265, 3.812, 5.598], [3.92, 2.843, 10.158], [3.573, 6.229, 11.178], [0.049, 7.833, 7.895], [0.608, 8.857, 14.813], [2.859, 7.511, 6.494], [6.954, 3.277, 12.691], [9.984, 9.557, 5.894], [8.596, 2.763, 14.606], [9.77, 0.587, 6.387], [8.673, 3.146, 21.359], [1.68, 8.398, 21.366], [6.924, 9.811, 21.845], [3.424, 0.752, 23.374], [-0.036, 4.12, 19.65], [3.379, 0.348, 18.198], [1.819, 3.104, 19.282], [5.175, 1.898, 22.947], [10.279, 7.043, 18.963], [4.966, 3.932, 17.429], [3.429, 8.443, 23.325], [-0.047, 0.136, 17.873], [7.56, 7.729, 15.52], [1.677, 5.676, 21.557], [6.926, 6.002, 23.369], [8.72, 4.584, 17.634], [6.925, 4.561, 21.843], [1.676, 3.148, 21.362], [-0.14, 5.692, 15.675], [5.179, 3.144, 21.36], [3.425, 9.81, 21.848], [3.501, 7.025, 19.297], [8.675, 8.395, 21.363], [3.491, 5.544, 17.555], [-0.073, 6.002, 23.371], [5.174, 0.424, 21.559], [6.926, 0.753, 23.369], [8.647, 9.527, 17.711], [0.116, 5.516, 17.607], [1.801, 9.465, 17.667], [8.675, 1.899, 22.944], [3.427, 3.193, 23.319], [1.537, 4.057, 17.469], [1.678, 7.147, 22.949], [1.676, 0.425, 21.558], [-0.075, 0.753, 23.372], [3.428, 6.0, 23.37], [3.473, 1.867, 19.579], [5.213, 1.469, 17.995], [1.807, 6.75, 17.482], [-0.074, 9.812, 21.847], [3.426, 4.561, 21.843], [8.667, 8.234, 19.279], [6.976, 9.538, 19.758], [5.201, 3.052, 19.302], [5.369, 2.232, 16.123], [6.832, 4.383, 19.722], [4.974, 6.851, 17.276], [3.495, 1.018, 16.152], [5.176, 7.148, 22.945], [1.676, 1.898, 22.947], [-0.075, 8.444, 23.322], [5.271, 8.033, 19.043], [3.366, 9.531, 19.724], [3.416, 4.394, 19.564], [8.676, 0.422, 21.557], [1.776, 8.094, 19.143], [5.174, 8.396, 21.36], [7.053, 0.392, 18.216], [7.128, 7.121, 18.733], [5.176, 5.673, 21.554], [1.427, 1.408, 18.349], [6.923, 8.444, 23.319], [6.839, 0.877, 16.173], [6.926, 3.195, 23.321], [2.063, 3.21, 13.958], [-0.077, 3.195, 23.318], [-0.074, 4.563, 21.844], [8.676, 7.148, 22.948], [8.677, 5.674, 21.557], [-0.038, 9.552, 19.691], [8.528, 3.32, 19.227], [8.456, 1.425, 12.557], [9.342, 7.246, 14.269], [1.69, 1.915, 12.375], [6.752, 9.583, 14.949], [2.628, 0.384, 13.493], [6.913, 5.828, 16.56], [0.246, 3.122, 15.187], [4.121, 4.178, 13.681], [4.786, 1.764, 14.253], [0.064, 0.738, 15.946], [2.926, 7.69, 14.847], [8.82, 9.885, 14.279], [5.237, 9.567, 17.814], [6.973, 1.924, 19.516], [7.716, 8.191, 11.725], [3.358, 5.448, 15.543], [5.115, 8.41, 11.554], [9.076, 1.585, 18.281], [2.062, 7.652, 12.819], [1.125, 5.414, 12.019]]}, "notes_on_the_results": {"known_limit": "Where our DFT code holds a lanthanide's 4f shell in the core, it uses pslibrary's PAW files with an added f projector. That projector was set by agreement with VASP, so a repeat in VASP isn't wholly independent. "}, "run_times": ["melt and quench of 2 cells with the learned potential PET-MAD, 64 runs (164 atoms): 3,929 to 6,379 s each on 4 vCPUs (AMD EPYC).", "r²SCAN relaxation in our DFT code, 128 runs (164 atoms): 197 to 1,053 s each on 16 vCPUs (AMD EPYC, Intel Xeon).", "HSE06 single point in our DFT code, 4 runs (164 atoms): 778 to 956 s each on 16 vCPUs (AMD EPYC, Intel Xeon)."]}